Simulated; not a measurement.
{"formula": "BAs", "space_group": "F-43m", "property": "a first look at the mean thermal expansion and, from orthorhombic up, each axis's", "method": {"name": "quasi-harmonic phonons in a learned potential, starting from the crystal as relaxed in r²SCAN", "program": "the learned potential PET-OMat", "settings": {"potential": "PET-OMat"}, "run_in": "PET-OMat", "by_quantity": ["bulk modulus: PET-OMat, Reuss's bound at 300 K, on a structure that the potential relaxed and DFT didn't", "Grüneisen parameter, linear thermal expansion: PET-OMat, quasi-harmonic to first order, on a structure that the potential relaxed and DFT didn't, at 300 K", "heat capacity: PET-OMat, quasi-harmonic to first order, at constant pressure, on a structure that the potential relaxed and DFT didn't, at 300 K", "mean linear thermal expansion: PET-OMat, quasi-harmonic to first order, on a structure that the potential relaxed and DFT didn't"], "in_general": "The potential, not DFT, relaxes the crystal, whose phonons are calculated with it pulled and pushed. Grüneisen's relation gives the expansion, at the volume of 0 K. A potential's phonons can change erratically with strain. Which axis expands most is often wrong. The potential gives the forces and stresses. Our own scripts relax the crystal and take its compliance and force constants by finite differences, phonopy interpolates those, and the scripts sum over the modes.", "caveats": ["This first-order formula was chosen here over the full quasi-harmonic one because it matched measured expansions better, and this crystal may have been among those compared."]}, "notes": ["Thermal expansion, quasi-harmonic to first order, in the learned potential PET-OMat, which learned PBE. The potential itself relaxed the crystal, to 13.98 Å³ per atom, and every value here is for that structure, which DFT didn't relax. The phonons are on a dense mesh, with the crystal pulled and pushed a little. It leaves out electrons, spins, defects, melting and other changes of phase, and any anharmonicity beyond the modes' shift with strain."], "structure": {"cell": {"a": 4.784}, "sites": [["B", "4a", 0, 0, 0], ["As", "4c", 0.25, 0.25, 0.25]], "relaxed_in": "r²SCAN", "starting_structure": "a measured one from the Crystallography Open Database"}, "values": {"mean_linear_thermal_expansion_at_300_K_by_a_learned_potential_in_10⁻⁶/K": 4.6, "mean_linear_thermal_expansion_from_300_to_1000_K_by_a_learned_potential_in_10⁻⁶/K": 6.4, "mean_Grüneisen_parameter_at_300_K_by_a_learned_potential": 0.84, "thermal_pressure_coefficient_at_300_K_by_a_learned_potential_in_MPa/K": 1.72, "Reuss_bulk_modulus_at_300_K_by_a_learned_potential_in_GPa": "123.7 (and 128.0 at 0 K without vibrations)", "heat_capacity_at_constant_pressure_at_300_K_by_a_learned_potential_in_J/(K·mol_of_atoms)": 17.5, "thermal_expansion_along_a_at_300_K_by_a_learned_potential_in_10⁻⁶/K": 4.6, "thermal_expansion_along_b_at_300_K_by_a_learned_potential_in_10⁻⁶/K": 4.6, "thermal_expansion_along_c_at_300_K_by_a_learned_potential_in_10⁻⁶/K": 4.6}, "notes_on_the_results": {"notes": ["At 300 K the mean linear coefficient is 4.6 × 10⁻⁶/K. The mean coefficient is 1.2 at 100 K, 3.1 at 200 K, 5.6 at 400 K, 6.1 at 500 K, 6.7 at 700 K, 7.0 at 1000 K and 7.2 at 1300 K, and averages 6.4 from 300 to 1000 K. The modes and the stiffness are kept as at 0 K, so a real crystal's coefficient usually rises further when hot.", "At 300 K the coefficient is the mean Grüneisen parameter, 0.84, times the heat capacity, 2.05 J/(K cm³), over three times the bulk modulus, 124.5 GPa by Reuss's bound, all at the volume that zero-point motion gives at 0 K. The first two multiply to the thermal pressure coefficient, by which the pressure rises at fixed volume: 1.72 MPa/K.", "The lower half of the modes, at 205 cm⁻¹ on average and with 94% of their kinetic energy on As, have a Grüneisen parameter of 0.62, and add 2.2 × 10⁻⁶/K to the mean coefficient. For the upper half (644 cm⁻¹, 94% on B) those are 1.25 and 2.4.", "Zero-point motion changes the static crystal's volume by +0.80%, and warming to 300 K by a further +0.19%. That takes the bulk modulus from the static crystal's 128.0 GPa to 123.7. The heat capacity at 300 K is 17.4 J/(K·mol of atoms) at constant volume, and 17.5 at constant pressure."]}, "run_times": {"this_calculation": ["The learned potential PET-OMat, relaxation (2 atoms): 10 s on 4 vCPUs (AMD EPYC).", "The learned potential PET-OMat, relaxation, and quasi-harmonic phonons in supercells (2-atom unit cell): 24 s on 4 vCPUs (AMD EPYC).", "Together these used 2.3 vCPU-minutes."]}}